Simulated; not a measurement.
{"formula": "NaCl", "space_group": "Fm-3m", "property": "sound speeds, the Debye temperature, and rough estimates of the thermal conductivity", "method": {"name": "Christoffel's equation for sound, starting from the crystal as relaxed in revTPSS", "program": "VASP 6.6.1", "run_in": "revTPSS", "by_quantity": ["Debye temperature, longitudinal speed of sound, transverse speed of sound: revTPSS, from the elastic constants"], "in_general": "The elastic constants, from strained cells in the ground state's own method, give the speeds and the Debye temperature. Cahill's model gives the conductivity of a glass, and Slack's formula a rough one for the crystal, with no scattering calculated and the anharmonicity guessed from Poisson's ratio. In our test on 51 measured crystals, with r²SCAN's elastic constants, Slack's was typically off by a factor of 2.6, either way. The ground state's own program gives the stresses. Our own scripts fit the elastic constants to them, and apply the published formulas."}, "structure": {"cell": {"a": 5.658}, "sites": [["Na", "4a", 0, 0, 0], ["Cl", "4b", 0.5, 0.5, 0.5]], "relaxed_in": "revTPSS", "starting_structure": "a measured one from the Crystallography Open Database"}, "values": {"longitudinal_sound_speed_of_a_polycrystal_in_km/s": 4.54, "shear_sound_speed_of_a_polycrystal_in_km/s": 2.66, "Debye_mean_of_the_sound_speeds_in_km/s": 2.93, "highest_sound_speed_in_any_direction_in_km/s": 4.9, "lowest_sound_speed_in_any_direction_in_km/s": 2.4, "acoustic_impedance_of_a_polycrystal_in_MRayl": 9.7, "Debye_temperature_from_the_elastic_constants_in_K": 309, "least_lattice_thermal_conductivity_at_300_K_by_Cahill's_model_in_W/(m_K)": 0.64, "lattice_thermal_conductivity_at_300_K_by_Slack's_formula_in_W/(m_K)": 7.9}, "notes_on_the_results": {"notes": ["Sound, from the elastic constants by VASP's revTPSS: in a polycrystal 4.54 km/s lengthwise and 2.66 in shear, from a bulk modulus of 24.0 GPa, a shear modulus of 15.2 GPa and a density of 2.14 g/cm³. Its acoustic impedance is 9.7 MRayl.", "The three waves' speeds in km/s are 4.90, 2.40 and 2.40 along a. Over all directions they range from 2.40 to 4.90.", "Debye temperature: 309 K, from a mean speed of 2.93 km/s, which is over the single crystal's directions and weights the slowest waves most.", "Cahill's model gives 0.64 W/(m K) at 300 K for the conductivity that its lattice would have as a glass, which is roughly the least that it could have.", "Slack's formula gives 7.9 W/(m K) at 300 K, for 2 atoms in the primitive cell and a Grüneisen parameter of 1.45, which is only guessed from Poisson's ratio, 0.24. No scattering of phonons was calculated."]}, "run_times": {"this_calculation": ["The learned potential PET-OMat, finite-difference Hessian to precondition DFT's relaxation, 2 runs (2 atoms): 1 s each on 4 vCPUs (AMD EPYC).", "VASP, revTPSS relaxation in a fixed cell for the elastic constants, 2 runs (2 atoms, 7×7×7 k-mesh, 1 step): 40 to 51 s each on 4 vCPUs (AMD EPYC).", "Together these used 6.2 vCPU-minutes."]}}